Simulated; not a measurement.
{"title": "First ligand exchange, on α-cristobalite SiO₂(101) with 4.9 single silanols per nm²: SiH₃(NSi₂H₆) binds at O–H and loses NSi₂H₆ as disilazane", "sort": "first ligand exchange", "process": "Steps of this sort occur in a precursor's half-cycle of atomic layer deposition. These molecules and this surface are one of many combinations that were calculated for comparison, and need not be a working process.", "equation": "O–H* + SiH₃(NSi₂H₆) → O–SiH₃* + disilazane", "notation": "A star marks what is bound to the surface. NSi₂H₆ is disilylamido.", "surface": "α-cristobalite SiO₂(101) with 4.9 single silanols per nm²", "molecules": ["SiH₃(NSi₂H₆), trisilylamine (TSA)", "disilazane"], "series": [{"series": "on several surfaces: SiH₃(NSi₂H₆) binds at X–H and loses NSi₂H₆ as disilazane", "what_changes": "the surface", "here": "α-cristobalite SiO₂(101) with 4.9 single silanols per nm²"}, {"series": "on α-cristobalite SiO₂(101) with 4.9 single silanols per nm²: SiH₃L binds at O–H and loses L as HL", "what_changes": "the ligand L", "here": "NSi₂H₆"}, {"series": "on α-cristobalite SiO₂(101) with 4.9 single silanols per nm²: SiH₃(NSi₂H₆) binds at O–H and loses L as HL", "what_changes": "which ligand L reacts", "here": "NSi₂H₆"}], "method": {"slab": "The slab was cut from the bulk crystal, with two sheets of tetrahedra. Its lowest layers are held at the bulk's places, and their cut bonds are capped with H. Its top was annealed with the learned potential PET-MAD-S 1.6, and r²SCAN+rVV10 then chose among several forms. The cell has r²SCAN+rVV10's own lattice constants. For this record DFT relaxed all but the 40 held atoms of the slab's 112 (Si₃₂H₁₆O₆₄), in a periodic cell of 12.86 by 12.86 Å at 99° (1.63 nm²) that is 25 Å high.", "dft": "Plane-wave PAW DFT in our DFT code, with a cutoff of 540 eV (around which the plane waves fade out), the Γ point alone, Gaussian smearing of 0.01 eV and a dipole correction. Each gas is one molecule in a box, at the same cutoff. Structures were converged on r²SCAN+rVV10's own forces, to 0.03 eV/Å unless a doubt says otherwise, by our optimiser, in which a learned potential only chooses the next point. Each energy is then a single point with a search for lower electronic states, magnetic ones included. The values in HSE06-D3(BJ), rev-vdW-DF2, RPBE and ωB97M-V are such single points on r²SCAN+rVV10's structures, and not those methods' own minima or saddles. RPBE has no dispersion term, so can put a state that dispersion binds, as it does a large adsorbed molecule, far too high.", "search": "Paths were searched with the potential PET-MAD (PET-MAD-S 1.6, learned from r²SCAN without spin), with D3(BJ) added. From 4 choices of reacting atoms it relaxed 206 poses with the bonds half made, tried to climb from 32 of them to saddles, and drove the bonds from 20 other starts, and found 34 paths, repeats included. The choices were of these sorts: at an OH bonded to one Si, with that group's own hydrogen; at an OH bonded to one Si, whose proton is passed on by an OH bonded to one Si. A second learned potential made 159 further searches for saddles and relaxed 200 poses of the adsorbed gas. The path that is given began as the second potential's proposal. 9 of the lowest paths were then tried in DFT. The record gives one that runs downhill from the gas if there is one, and otherwise the lowest, preferring those without side reactions. Each saddle has a negative curvature in DFT, and was followed down on both sides. A lower path, or another reaction altogether, may exist. Any barrier between the gas and the path's start wasn't searched for in DFT.", "clusters": "A value “on a cluster” is the slab's in ωB97M-V, plus the named method's less ωB97M-V's on H13NOSi4, which is cut from each structure around the reacting atoms, with H on its 3 cut bonds. A gas is its own cluster. Those runs are our DFT code's, all-electron and scalar-relativistic, with the functionals in x2c-TZVPPall with added diffuse functions, and with no counterpoise correction. CCSD(T) is on restricted Hartree–Fock orbitals, with a frozen core and frozen natural orbitals, in x2c-TZVPPall, and MP2 adds the step to x2c-QZVPPall with diffuse functions, without extrapolating. Whatever the cluster leaves out, such as most of a molecule's binding by dispersion, stays the hybrid's. As a test of the cut, the change from r²SCAN+rVV10 to ωB97M-V in the barrier differs by 0.04 eV between cluster and slab, or 5% of that value.", "zero_point_terms": "They are harmonic, from the vibrations of 16 atoms at and around the reacting bonds, with all the others held. Each is for r²SCAN+rVV10's own states, and needn't suit a method whose value is between others.", "warnings": "The optimiser's points go through the program's interface for dynamics, which can warn of a trajectory's energy whenever the search jumps to an unrelated structure. A real change of electronic state at a given structure shows against its single point, and is then listed as a doubt."}, "known_errors": ["This sort of step missed our check against measurements. Against 4 measured apparent activation energies, of silanes with silica's OH and of water with Al–CH₃, with zero-point terms added, r²SCAN+rVV10 was off by 0.27 eV on average (31% of their mean size), and too low in 2. On the same structures the error was 0.26 eV (30%) in HSE06-D3(BJ), 0.28 eV (33%) in rev-vdW-DF2, 0.48 eV (56%) in RPBE. Of 5 differences over 0.3 eV between those cases, r²SCAN+rVV10 had the right sign in 3, and was off by 0.45 eV (55%) on average. One reference was measured in supercritical CO₂, and one is our slope through two measured rates. No barrier of a metal precursor, or on a nitride, was checked. As a rough test of energies, one molecule's ligand exchanges in r²SCAN+rVV10 released this share of a whole cycle's measured heat, which includes the film's condensation: 72% for Al₂O₃.", "In 97 random steps of this kind, searched with one potential, a second search with twice the tries found a path more than 0.1 eV lower, or one with no barrier, in 16, where barriers averaged 0.9 eV. Three slower ones hadn't ended, and neither search can find a mechanism that wasn't among its routes.", "On our structures, mostly of non-metals, VASP's single points repeated 133 of r²SCAN+rVV10's barriers to 0.008 eV on average (1% of their mean size), and 159 reaction energies to 0.012 eV (1%). A finer k-mesh moved such values by under 0.01 eV on average (under 1%), and by 0.17 eV at most.", "Energies are electronic ones, extrapolated to no smearing, with no zero-point, thermal or entropy terms and no spin–orbit coupling. They hold for this slab and coverage, and the slab's size wasn't varied for this case."], "reacting_bonds": {"site_and_mechanism": "at an OH bonded to one Si, with that group's own hydrogen", "bonds_to_form": ["H102–N118", "Si113–O98"], "bonds_to_break": ["O98–H102"], "bonds_free_to_break_or_stay": ["Si113–N118"]}, "outcome": "One saddle was found on the path.", "values": [{"quantity": "barrier", "definition": "The energy of the saddle less that of the adsorbed complex. The path itself starts 0.08 eV above the latter, and no barrier between those two was calculated.", "eV": {"r²SCAN+rVV10": 0.81, "CCSD(T) on a cluster": 0.86, "HSE06-D3(BJ)": 0.87, "rev-vdW-DF2": 0.72, "RPBE": 0.98, "ωB97M-V": 0.82}, "agreement": "The slab's 4 methods with dispersion span 0.15 eV, or 19% of r²SCAN+rVV10's value.", "zero_point_term_to_add_eV": {"r²SCAN+rVV10": 0.0}}, {"quantity": "saddle's energy from the gas", "definition": "The energy of the saddle less that of the reactants apart. It's negative where the saddle lies below the gas's level.", "eV": {"r²SCAN+rVV10": 0.3, "CCSD(T) on a cluster": 0.34, "HSE06-D3(BJ)": 0.22, "rev-vdW-DF2": 0.23, "RPBE": 1.17, "ωB97M-V": 0.29}, "agreement": "The slab's 4 methods with dispersion agree on the sign, and span 0.08 eV, or 27% of r²SCAN+rVV10's value. RPBE, without dispersion, has the same sign as r²SCAN+rVV10.", "zero_point_term_to_add_eV": {"r²SCAN+rVV10": 0.03}}, {"quantity": "reverse barrier", "definition": "The energy of the saddle less that of the path's end.", "eV": {"r²SCAN+rVV10": 1.22, "CCSD(T) on a cluster": 1.31, "HSE06-D3(BJ)": 1.26, "rev-vdW-DF2": 1.06, "RPBE": 1.32, "ωB97M-V": 1.27}, "agreement": "The slab's 4 methods with dispersion span 0.21 eV, or 17% of r²SCAN+rVV10's value.", "zero_point_term_to_add_eV": {"r²SCAN+rVV10": -0.02}}, {"quantity": "largest rise", "definition": "Each method's own largest rise from one state to a later one, between the reactants and the products, among the states that it calculated. In r²SCAN+rVV10 it's from the adsorbed complex to the saddle.", "eV": {"r²SCAN+rVV10": 0.81, "CCSD(T) on a cluster": 0.86, "HSE06-D3(BJ)": 0.87, "rev-vdW-DF2": 0.72, "RPBE": 1.17, "ωB97M-V": 0.82}, "agreement": "The slab's 4 methods with dispersion span 0.15 eV, or 19% of r²SCAN+rVV10's value.", "zero_point_term_to_add_eV": {"r²SCAN+rVV10": 0.0}}, {"quantity": "adsorption energy", "definition": "The energy of the adsorbed complex less that of the reactants apart. It's negative where the gas binds, before it reacts. Only places near the reacting sites were searched.", "eV": {"r²SCAN+rVV10": -0.51, "CCSD(T) on a cluster": -0.52, "HSE06-D3(BJ)": -0.65, "rev-vdW-DF2": -0.49, "RPBE": 0.19, "ωB97M-V": -0.53}, "agreement": "The slab's 4 methods with dispersion agree on the sign, and span 0.16 eV, or 31% of r²SCAN+rVV10's value. RPBE, without dispersion, has the opposite sign to r²SCAN+rVV10.", "zero_point_term_to_add_eV": {"r²SCAN+rVV10": 0.03}}, {"quantity": "reaction energy", "definition": "The energy of the products apart less that of the reactants apart. It's negative where the step releases energy. The surface after was relaxed from this path's end, and may not be in its lowest form.", "eV": {"r²SCAN+rVV10": -0.48, "CCSD(T) on a cluster": -0.51, "HSE06-D3(BJ)": -0.53, "rev-vdW-DF2": -0.45, "RPBE": -0.4, "ωB97M-V": -0.5}, "agreement": "The slab's 4 methods with dispersion agree on the sign, and span 0.08 eV, or 17% of r²SCAN+rVV10's value. RPBE, without dispersion, has the same sign as r²SCAN+rVV10.", "zero_point_term_to_add_eV": {"r²SCAN+rVV10": -0.01}}, {"quantity": "reaction energy before anything leaves", "definition": "The energy of the path's end less that of the reactants apart.", "eV": {"r²SCAN+rVV10": -0.92, "CCSD(T) on a cluster": -0.97, "HSE06-D3(BJ)": -1.04, "rev-vdW-DF2": -0.82, "RPBE": -0.15, "ωB97M-V": -0.98}, "agreement": "The slab's 4 methods with dispersion agree on the sign, and span 0.22 eV, or 24% of r²SCAN+rVV10's value. RPBE, without dispersion, has the same sign as r²SCAN+rVV10.", "zero_point_term_to_add_eV": {"r²SCAN+rVV10": 0.05}}, {"quantity": "desorption energy of what leaves", "definition": "The energy of the products apart less that of the path's end. It includes the surface's relaxation afterwards, and no barrier to it was searched for.", "eV": {"r²SCAN+rVV10": 0.44, "CCSD(T) on a cluster": 0.46, "HSE06-D3(BJ)": 0.52, "rev-vdW-DF2": 0.37, "RPBE": -0.24, "ωB97M-V": 0.48}, "agreement": "The slab's 4 methods with dispersion agree on the sign, and span 0.15 eV, or 34% of r²SCAN+rVV10's value. RPBE, without dispersion, has the opposite sign to r²SCAN+rVV10.", "zero_point_term_to_add_eV": {"r²SCAN+rVV10": -0.06}}], "rate_constants": {"about": "log₁₀ of rates in s⁻¹ over one saddle at one site, by harmonic transition-state theory. Each takes its method's energies, and r²SCAN+rVV10's quantum vibrations of the atoms that the zero-point terms cover, with those under 50 cm⁻¹ raised to that. The spread is that of the methods with dispersion. It isn't the whole error, since tunnelling, other paths, anharmonic motion and the other atoms' entropy are left out. None is given where a barrier is too low for the theory, or from a molecule that the method binds by under 3kT. They haven't been checked against measurements, and aren't rates of growth or etching.", "tables": [{"of": "From the gas over the saddle. It's for a free site and an ideal gas at 1 Torr, and holds while adsorbed molecules mostly desorb again. None is given where they would mostly fill the site.", "rates": [{"celsius": 100, "log10_per_second": {"r²SCAN+rVV10": -5.0, "CCSD(T) on a cluster": -5.5, "HSE06-D3(BJ)": -4.0, "rev-vdW-DF2": -4.1, "RPBE": -16.7, "ωB97M-V": -4.9}, "spread_in_decades": 1.5}, {"celsius": 200, "log10_per_second": {"r²SCAN+rVV10": -4.0, "CCSD(T) on a cluster": -4.4, "HSE06-D3(BJ)": -3.2, "rev-vdW-DF2": -3.3, "RPBE": -13.2, "ωB97M-V": -3.9}, "spread_in_decades": 1.2}, {"celsius": 300, "log10_per_second": {"r²SCAN+rVV10": -3.4, "CCSD(T) on a cluster": -3.7, "HSE06-D3(BJ)": -2.7, "rev-vdW-DF2": -2.8, "RPBE": -11.0, "ωB97M-V": -3.2}, "spread_in_decades": 1.0}, {"celsius": 400, "log10_per_second": {"r²SCAN+rVV10": -2.9, "CCSD(T) on a cluster": -3.1, "HSE06-D3(BJ)": -2.3, "rev-vdW-DF2": -2.4, "RPBE": -9.3, "ωB97M-V": -2.8}, "spread_in_decades": 0.8}]}, {"of": "From the adsorbed complex over the saddle. The molecule can desorb instead, so this doesn't rank gases by how readily they react.", "rates": [{"celsius": 100, "log10_per_second": {"r²SCAN+rVV10": 0.5, "CCSD(T) on a cluster": -0.2, "HSE06-D3(BJ)": -0.4, "rev-vdW-DF2": 1.6, "RPBE": null, "ωB97M-V": 0.3}, "spread_in_decades": 2.0}, {"celsius": 200, "log10_per_second": {"r²SCAN+rVV10": 2.7, "CCSD(T) on a cluster": 2.2, "HSE06-D3(BJ)": 2.1, "rev-vdW-DF2": 3.6, "RPBE": null, "ωB97M-V": 2.6}, "spread_in_decades": 1.5}, {"celsius": 300, "log10_per_second": {"r²SCAN+rVV10": 4.2, "CCSD(T) on a cluster": 3.7, "HSE06-D3(BJ)": 3.6, "rev-vdW-DF2": 4.9, "RPBE": null, "ωB97M-V": 4.1}, "spread_in_decades": 1.3}, {"celsius": 400, "log10_per_second": {"r²SCAN+rVV10": 5.2, "CCSD(T) on a cluster": 4.8, "HSE06-D3(BJ)": 4.7, "rev-vdW-DF2": 5.8, "RPBE": null, "ωB97M-V": 5.1}, "spread_in_decades": 1.1}]}, {"of": "Backwards from the path's end over the saddle. The molecule can desorb instead, so this doesn't rank gases by how readily they react.", "rates": [{"celsius": 100, "log10_per_second": {"r²SCAN+rVV10": -4.5, "CCSD(T) on a cluster": -5.6, "HSE06-D3(BJ)": -5.1, "rev-vdW-DF2": -2.2, "RPBE": null, "ωB97M-V": -5.1}, "spread_in_decades": 3.4}, {"celsius": 200, "log10_per_second": {"r²SCAN+rVV10": -1.1, "CCSD(T) on a cluster": -2.0, "HSE06-D3(BJ)": -1.5, "rev-vdW-DF2": 0.7, "RPBE": null, "ωB97M-V": -1.6}, "spread_in_decades": 2.7}, {"celsius": 300, "log10_per_second": {"r²SCAN+rVV10": 1.1, "CCSD(T) on a cluster": 0.4, "HSE06-D3(BJ)": 0.7, "rev-vdW-DF2": 2.6, "RPBE": null, "ωB97M-V": 0.7}, "spread_in_decades": 2.2}, {"celsius": 400, "log10_per_second": {"r²SCAN+rVV10": 2.6, "CCSD(T) on a cluster": 2.0, "HSE06-D3(BJ)": 2.3, "rev-vdW-DF2": 3.9, "RPBE": null, "ωB97M-V": 2.3}, "spread_in_decades": 1.9}]}]}, "notes": ["Where two minima follow each other on the path, the saddle between them wasn't located. They can differ in conformation or in bonding.", "A separate search over sites and conformers found no product of this equation alone that lies more than 0.05 eV below this path's."], "states": {"about": "All of these are r²SCAN+rVV10's, unless a key names another method. An atom's number is its place in the cell, and a bonded neighbour is any atom within about 1.3 times the sum of the covalent radii, which at a saddle can be a mere contact. Energies count from the surface before the step, with any arriving gas far away. An imaginary wavenumber is from DFT's curvature along a direction that the optimiser's model gave, so its size is a lower limit. Stiff vibrations are the harmonic ones above 1300 cm⁻¹, of the atoms around the reacting bonds alone. A slab's gap and edges are those of the whole thin slab at its k-points, surface states and underside included, so they aren't the material's own. Where a molecule has no bound empty level, its LUMO is a state of its box. The dipole is the whole cell's, and is positive where its positive end is on top.", "in_order": [{"state": "the surface before the step", "is": "a minimum", "lengths_Å": {"O98–H102": 0.97}, "stiff_vibrations_per_cm": [3729], "bonded_neighbours_Å": {"O98": "H102 0.97, Si74 1.63", "H102": "O98 0.97"}, "bader_charges_e": {"O98": -1.46, "H102": 0.62}, "gap_eV": {"r²SCAN+rVV10": 6.72, "HSE06-D3(BJ)": 7.77}, "band_edges_from_the_vacuum_eV": {"r²SCAN+rVV10": {"highest_filled": -8.31, "lowest_empty": -1.59}, "HSE06-D3(BJ)": {"highest_filled": -9.17, "lowest_empty": -1.4}}, "dipole_e_Å": -0.08}, {"state": "the arriving gas", "is": "a molecule of Si₃NH₉", "lengths_Å": {"Si113–N118": 1.73}, "bonded_neighbours_Å": {"Si113": "H116 1.48, H115 1.48, H114 1.48, N118 1.73", "N118": "Si117 1.73, Si113 1.73, Si119 1.73"}, "bader_charges_e": {"Si113": 2.91, "N118": -2.41}, "homo_lumo_gap_eV": {"r²SCAN+rVV10": 5.72, "HSE06-D3(BJ)": 6.39}}, {"state": "the adsorbed complex", "is": "a minimum off the path, the lowest that was found with the gas whole, which may lie at another site", "energy_eV": -0.51, "lengths_Å": {"Si113–N118": 1.76, "N118–H102": 1.92, "Si117–H102": 2.73}, "bonded_neighbours_Å": {"H102": "O98 0.98", "Si113": "H114 1.48, H115 1.48, H116 1.48, N118 1.76", "Si117": "H122 1.48, H121 1.48, H120 1.48, N118 1.75", "N118": "Si117 1.75, Si119 1.75, Si113 1.76"}, "bader_charges_e": {"H102": 0.62, "Si113": 2.89, "Si117": 2.9, "N118": -2.39, "sum over the atoms from the gas": 0.07}, "gap_eV": {"r²SCAN+rVV10": 5.85, "HSE06-D3(BJ)": 6.65}, "dipole_e_Å": 0.16}, {"state": "the path's start", "is": "a minimum", "energy_eV": -0.43, "lengths_Å": {"H102–N118": 1.99, "Si113–O98": 3.25, "O98–H102": 0.97, "Si113–N118": 1.75}}, {"state": "the saddle", "is": "a saddle", "energy_eV": 0.3, "lengths_Å": {"H102–N118": 1.09, "Si113–O98": 2.4, "O98–H102": 1.56, "Si113–N118": 1.85}, "angles_deg": {"O98–H102–N118": 136, "Si113–N118–H102": 92, "H102–O98–Si113": 62, "N118–Si113–O98": 69}, "imaginary_wavenumber_per_cm": 175, "bonded_neighbours_Å": {"O98": "Si74 1.59", "H102": "N118 1.09", "Si113": "H116 1.47, H115 1.47, H114 1.50, N118 1.85", "N118": "H102 1.09, Si119 1.80, Si117 1.81, Si113 1.85"}, "bader_charges_e": {"O98": -1.58, "H102": 0.54, "Si113": 2.88, "N118": -2.19}, "gap_eV": {"r²SCAN+rVV10": 5.42, "HSE06-D3(BJ)": 6.34}, "dipole_e_Å": 0.52}, {"state": "intermediate 1", "is": "a minimum", "energy_eV": -0.13, "lengths_Å": {"H102–N118": 1.03, "Si113–O98": 1.78, "O98–H102": 2.34, "Si113–N118": 1.96}}, {"state": "the path's end", "is": "a minimum", "energy_eV": -0.92, "lengths_Å": {"H102–N118": 1.01, "Si113–O98": 1.65, "O98–H102": 3.03, "Si113–N118": 3.3}, "bonded_neighbours_Å": {"O98": "Si74 1.61, Si113 1.65", "H102": "N118 1.01", "Si113": "H116 1.48, H114 1.48, H115 1.49, O98 1.65", "N118": "H102 1.01, Si117 1.72, Si119 1.73"}, "bader_charges_e": {"O98": -1.69, "H102": 0.43, "Si113": 2.95, "N118": -2.01}, "gap_eV": {"r²SCAN+rVV10": 4.83, "HSE06-D3(BJ)": 5.67}, "dipole_e_Å": -0.14}, {"state": "the surface after the step", "is": "a minimum", "lengths_Å": {"Si113–O98": 1.63}, "stiff_vibrations_per_cm": [2213, 2226, 2242], "bonded_neighbours_Å": {"O98": "Si74 1.61, Si113 1.63", "Si113": "H114 1.48, H115 1.48, H116 1.48, O98 1.63"}, "bader_charges_e": {"O98": -1.7, "Si113": 2.96}, "gap_eV": {"r²SCAN+rVV10": 6.58, "HSE06-D3(BJ)": 7.62}, "band_edges_from_the_vacuum_eV": {"r²SCAN+rVV10": {"highest_filled": -8.08, "lowest_empty": -1.5}, "HSE06-D3(BJ)": {"highest_filled": -8.92, "lowest_empty": -1.3}}, "dipole_e_Å": 0.03}, {"state": "the leaving gas", "is": "a molecule of Si₂NH₇", "lengths_Å": {"H102–N118": 1.01}, "stiff_vibrations_per_cm": [2190, 2195, 2210, 2219, 2235, 2246, 3561], "bonded_neighbours_Å": {"H102": "N118 1.01", "N118": "H102 1.01, Si117 1.72, Si119 1.72"}, "bader_charges_e": {"H102": 0.39, "N118": -1.99}, "homo_lumo_gap_eV": {"r²SCAN+rVV10": 5.85, "HSE06-D3(BJ)": 6.37}}]}, "structures": {"about": "Positions in Å of the reacting groups and the atoms that hold them, with the vacuum along +z. The slab is periodic in its plane, so two bonded atoms may be printed a cell apart. The minima and saddles are r²SCAN+rVV10's.", "the path's start": "Si74 1.16 10.66 12.35; O98 1.27 11.44 13.77; H102 1.78 11.10 14.52; Si113 0.50 10.88 16.88; H114 0.31 10.71 18.34; H115 -0.16 9.76 16.16; H116 -0.08 12.18 16.46; Si117 3.08 12.36 16.77; N118 2.20 10.87 16.46; Si119 2.98 9.31 16.32; H120 4.49 12.06 17.10; H121 3.00 13.27 15.61; H122 2.42 13.03 17.92; H123 2.58 8.68 15.04; H124 4.45 9.50 16.38; H125 2.54 8.43 17.43", "the saddle": "Si74 1.15 10.73 12.38; O98 1.25 11.57 13.73; H102 2.29 11.14 14.82; Si113 0.42 10.96 15.89; H114 0.18 10.58 17.32; H115 -0.18 9.88 15.09; H116 -0.10 12.34 15.77; Si117 3.03 12.34 16.71; N118 2.26 10.93 15.88; Si119 2.97 9.31 16.26; H120 4.37 11.94 17.16; H121 3.04 13.46 15.75; H122 2.17 12.64 17.88; H123 2.40 8.36 15.29; H124 4.43 9.43 16.17; H125 2.56 9.00 17.65", "the path's end": "Si74 1.16 10.58 12.38; O98 1.17 11.20 13.87; H102 3.67 9.88 14.98; Si113 0.26 10.88 15.22; H114 0.19 9.43 15.48; H115 -1.11 11.39 14.96; H116 0.83 11.62 16.36; Si117 3.72 11.10 16.95; N118 3.30 9.79 15.92; Si119 2.97 8.16 16.39; H120 5.20 11.27 17.10; H121 3.19 12.40 16.47; H122 3.16 10.80 18.29; H123 2.30 7.45 15.27; H124 4.18 7.38 16.78; H125 2.06 8.20 17.56"}, "run_times": ["search for the step's paths with the learned potential PET-MAD and D3(BJ) (125 atoms): 2,483 s on 16 vCPUs (Intel Xeon).", "first guesses at the step's saddles with the learned potential PET-MAD and D3(BJ) (125 atoms): 279 s on 16 vCPUs (Intel Xeon).", "searches for saddles and their ends with a learned potential, and not DFT, 3 runs (125 atoms): 17 to 145 s each on one shared H100.", "turning groups about their bonds, with no energies: 2 s on 4 vCPUs (AMD EPYC).", "relaxations with a learned potential, and not DFT, 2 runs (115 to 125 atoms): 31 to 47 s each on one shared H100.", "checks of the proposed structures with the learned potential PET-MAD and D3(BJ), 2 runs (125 atoms): 54 to 147 s each on 8 vCPUs (Intel Xeon).", "r²SCAN+rVV10 relaxation in our DFT code, with the learned potential PET-MAD choosing the steps, 11 runs (112 to 125 atoms): 32 to 83 s each on 16 vCPUs (AMD EPYC, Intel Xeon).", "r²SCAN+rVV10 single point in our DFT code, with a search for lower electronic states, 15 runs (112 to 125 atoms): 43 to 155 s each on 16 vCPUs (AMD EPYC, Intel Xeon).", "r²SCAN+rVV10 relaxation of a molecule in our DFT code, with the learned potential PET-MAD choosing the steps, 3 runs (10 to 13 atoms): 20 to 70 s each on 8 vCPUs (AMD EPYC, Intel Xeon).", "r²SCAN+rVV10 single point of a molecule in our DFT code, with a search for lower electronic states, 3 runs (10 to 13 atoms): 24 to 27 s each on 8 vCPUs (AMD EPYC).", "r²SCAN+rVV10 search for saddles and their ends in our DFT code, with the learned potential PET-MAD choosing the steps, 2 runs (125 atoms): 152 to 937 s each on 16 vCPUs (AMD EPYC).", "search for the lowest product with the learned potential PET-MAD and D3(BJ) (125 atoms): 395 s on 16 vCPUs (Intel Xeon).", "rev-vdW-DF2 single point of a molecule in our DFT code, with a search for lower electronic states, 2 runs (10 to 13 atoms): 20 to 24 s each on 8 vCPUs (AMD EPYC).", "RPBE single point of a molecule in our DFT code, with a search for lower electronic states, 2 runs (10 to 13 atoms): 12 to 13 s each on 8 vCPUs (AMD EPYC).", "HSE06-D3(BJ) single point of a molecule in our DFT code, with a search for lower electronic states, 2 runs (10 to 13 atoms): 22 to 32 s each on 8 vCPUs (AMD EPYC).", "ωB97M-V single point of a molecule in our DFT code, with a search for lower electronic states, 2 runs (10 to 13 atoms): 65 to 98 s each on 8 vCPUs (AMD EPYC).", "rev-vdW-DF2 single point in our DFT code, with a search for lower electronic states (112 atoms): 30 s on 16 vCPUs (AMD EPYC).", "RPBE single point in our DFT code, with a search for lower electronic states (112 atoms): 18 s on 16 vCPUs (AMD EPYC).", "HSE06-D3(BJ) single point in our DFT code, with a search for lower electronic states (112 atoms): 16 s on one H200.", "ωB97M-V single point in our DFT code, with a search for lower electronic states (112 atoms): 26 s on one H200.", "rev-vdW-DF2 single points on 4 structures in our DFT code, with a search for lower electronic states (125 atoms): 159 s on 16 vCPUs (AMD EPYC).", "RPBE single points on 4 structures in our DFT code, with a search for lower electronic states (125 atoms): 101 s on 16 vCPUs (AMD EPYC).", "HSE06-D3(BJ) single points on 4 structures in our DFT code, with a search for lower electronic states (125 atoms): 48 s on one H200.", "ωB97M-V single points on 4 structures in our DFT code, with a search for lower electronic states (125 atoms): 91 s on one H200.", "r²SCAN+rVV10 force constants by finite differences in our DFT code, 5 runs (112 to 125 atoms): 118 to 1,153 s each on 16 vCPUs (AMD EPYC, Intel Xeon).", "r²SCAN+rVV10 force constants by finite differences in our DFT code, 2 runs (10 to 13 atoms): 215 to 493 s each on 8 vCPUs (AMD EPYC).", "single points of a molecule or a capped cluster in HSE06-D3(BJ), ωB97M-V, r²SCAN+rVV10, in a triple-zeta basis, in our DFT code, 7 runs (6 to 19 atoms): 4 to 13 s each on 8 vCPUs (AMD EPYC).", "CCSD(T) of a molecule or a capped cluster in a triple-zeta basis, with MP2 in a quadruple-zeta one, in our DFT code, 4 runs (6 to 13 atoms): 4 to 38 s each on 8 vCPUs (AMD EPYC).", "CCSD(T) of a molecule or a capped cluster in a triple-zeta basis, with MP2 in a quadruple-zeta one, in our DFT code, 3 runs (19 atoms): 60 to 78 s each on 16 vCPUs (AMD EPYC, Intel Xeon)."]}